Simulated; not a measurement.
{"formula": "HfTi4In3", "space_group": "P4/mmm", "property": "magnetic moments under pressure", "method": {"name": "r²SCAN, from cells of slightly less and more volume with the shape and atoms relaxed, at 0 K", "program": "dft", "known_error": "In our tests of r²SCAN on three strongly magnetic metals, the net moment's fall with pressure was within 12% of the measured one in two of them, but three times too small in YFe₂, and in 29 crystals whose d ln m/d ln V was 1 or more, another meta-GGA found no magnetic order in half, and typically differed by a factor of two in the rest."}, "notes": ["The values leave out spin–orbit coupling.", "The remaining notes are on the crystal's structure and ground state.", "r²SCAN can give a metal moments that are too large, or that the real one lacks, and can choose the wrong order."], "caution": "Some of these results are doubtful; see the notes after them.", "structure": {"cell": {"a": 4.205, "c": 8.778}, "sites": [["Hf", "1a", 0, 0, 0], ["Ti", "4i", 0, 0.5, 0.2493], ["In", "1b", 0, 0, 0.5], ["In", "1c", 0.5, 0.5, 0], ["In", "1d", 0.5, 0.5, 0.5]], "relaxed_in": "r²SCAN", "starting_structure": "a calculated one from the Alexandria database"}, "values": {"log_moment_slope_with_log_volume": 2.7, "hydrostatic_bulk_modulus_GPa": 101}, "ground_state": {"method": "r²SCAN", "program": "dft", "energy_above_hull_meV_per_atom": 25, "magnetic_order": "antiferromagnetic"}, "notes_on_the_results": {"notes": ["With 2% less and more volume (steps of 0.02 in ln V), and the shape and atoms relaxed, in the same magnetic order, the pressure changes by +2.11 and −1.94 GPa, which is a bulk modulus of 101 GPa. Each 1% of volume changes a by 0.32% and c by 0.35%.", "The integral of the spin density's size, which is 0.51 μB per atom, changes by −5.41% when squeezed and by +5.39% when stretched, so d ln m/d ln V is 2.70.", "Its elastic constants didn't settle whether the structure is mechanically stable, and these results are for it with its symmetry kept."]}, "run_times": {"this_property": ["r²SCAN relaxation in a fixed cell, 8 runs (16 atoms, 288 k-points, spin-polarised): from 68 s (2 steps) to 3.6 min (3 steps) on 16 vCPUs (Intel Xeon), summing to 15 min."]}}